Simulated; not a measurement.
{"formula": "YNi6Zn6", "space_group": "Immm", "property": "orbital make-up of the electronic states", "method": {"name": "r²SCAN, with Löwdin's projections of the states", "program": "our DFT code", "known_error": "In our tests on 61 crystals, our DFT code and VASP agreed within 0.05 eV on a centre and 1 point on a share nine times in ten, but another choice of orbitals often changes a share by 10 to 60% of itself, and typically moves a centre by 0.1 eV, or by 0.3 for an early metal's d and 0.7 for a metal's p."}, "notes": ["Our DFT code projects the states on free atoms' orbitals, made orthogonal by Löwdin's method, and our own script averages over energy, so counts and shares are approximate.", "A shell's centre is the mean energy of the middle 80% of its filled states, over all its element's atoms, and its marks are the means around their 10% and 90% points. Its count includes its share of the bonds, so a formally empty shell has one too.", "In our tests against measurement (in arXiv:1505.05245 and arXiv:2007.11150), r²SCAN put the d states of Zn and Cd 1.6 to 3.2 eV too high.", "Energies are from the Fermi level, and states are counted down to −12 eV, or −17 for Y 4d and Zn 3d. A shell may have gaps between its marks, so its centre is a mean and needn't be a level. Weight in a distant band can pull a mark far out, and the centre too.", "Densities of states are of both spins, and are converged to about 5%, except beside narrow peaks and in dips. Those at the Fermi level are averaged over about 0.1 eV, so beside a steep edge they take in its tail.", "The rest of the states lies in shells that aren't named, such as most elements' outer s, or in no orbital, as between the atoms. Most metals' empty p shells aren't projected on, so their neighbours' counts and shares take in part of that weight.", "The d shell of Y is wide enough to take in part of the neighbours' states, so its weight in the filled states and at the Fermi level can be too high."], "values": {"filled_shells": {"Y 4d": {"electrons_per_atom": 2.6, "centre_eV": -2.8, "lower_mark_eV": -6.4, "upper_mark_eV": -0.4}, "Ni 3d": {"electrons_per_atom": 9.0, "centre_eV": -1.75, "lower_mark_eV": -3.3, "upper_mark_eV": -0.6}, "Zn 3d": {"electrons_per_atom": 10.0, "centre_eV": -7.4, "lower_mark_eV": -7.8, "upper_mark_eV": -6.9}}, "states_at_the_fermi_level_per_eV_per_atom": 0.48, "mean_states_per_eV_per_atom_in_ranges_from_the_fermi_level": {"−1.5 to 0 eV": 1.34, "−0.3 to 0 eV": 0.62, "0 to 0.3 eV": 0.42, "0 to 1.5 eV": 0.46}, "shares_at_the_fermi_level_percent": {"Ni 3d": 50, "Y 4d": 11, "Zn 3d": 1, "the rest": 38}, "states_at_the_fermi_level_per_eV_per_atom_of_its_element": {"Y 4d": 0.71, "Ni 3d": 0.52, "Zn 3d": 0.012}}, "structure": {"cell": {"a": 4.892, "b": 8.209, "c": 8.503}, "sites": [["Y", "2a", 0, 0, 0], ["Ni", "4h", 0, 0.2693, 0.5], ["Ni", "8k", 0.25, 0.25, 0.25], ["Zn", "4g", 0, 0.3429, 0], ["Zn", "4i", 0, 0, 0.3509], ["Zn", "4j", 0.5, 0, 0.2036]], "relaxed_in": "r²SCAN", "starting_structure": "a calculated one from the Alexandria database"}, "ground_state": {"method": "r²SCAN", "program": "our DFT code", "energy_above_hull_meV_per_atom": 31, "magnetic_order": "none"}, "notes_on_the_results": {"notes": ["Within 1.5 eV of the Fermi level the density of states, per eV and atom and averaged over about 0.1 eV, is highest (2.46) at −0.75 eV. It stays above half of that from −2.58 to −0.58 eV, which reaches beyond those 1.5 eV. Within 1.5 eV of the Fermi level it is lowest (0.33) at the upper end of that range."]}, "run_times": {"this_property": ["Our DFT code, r²SCAN single point with density of states (13 atoms, 9×9×9 k-mesh, 16×16×16 k-mesh for the density of states): 1.7 min on 16 vCPUs (AMD EPYC)."]}}